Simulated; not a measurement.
{"formula": "Mg2AgAu4In", "space_group": "R-3m", "property": "relaxed structure and formation energy", "method": {"name": "r²SCAN", "program": "dft", "known_error": "On alloys and other crystals with few anions or none in our tests, it missed measured formation enthalpies by 0.05 eV per atom and volumes by 1.5% on average. Its competing phases and elements may have used any of our builds. Put on one zero, their energies agreed within 0.13 meV per atom in nine of ten, but about one magnetic run in fifty ended in another state."}, "notes": ["A learned potential took the relaxation's first steps, and DFT finished it. No distortion of lower symmetry was looked for, except any that an order of spins or orbitals brings, so the crystal may be unstable against one.", "The values with spin–orbit coupling rest on a further run, with no atom moved. All the others leave it out.", "The hull is built from a list of measured and predicted phases of these elements, in the same method. Most of those were relaxed by a learned potential and then loosely by DFT, which in a few left the potential's cell as it was.", "In our tests the cohesive energies of 22 transition metals missed by 0.4 eV per atom on average, and a compound carries its elements' errors in proportion.", "The states at the Fermi level are averaged over about 0.1 eV.", "A label such as Au1 counts that element's sites, in the structure's order.", "The formation energy is relative to hcp Mg, fcc Ag, fcc Au and tetragonal In.", "Our list of phases has no other structure of this formula, so none was compared."], "values": {"formation_energy_eV_per_atom": -0.385, "energy_above_hull_meV_per_atom": 20, "cohesive_energy_eV_per_atom": 3.18, "band_gap_eV": 0.0, "states_at_fermi_level_per_eV_per_atom": 0.25, "unenhanced_sommerfeld_coefficient_mJ_per_K2_per_mol_of_atoms": 0.59, "density_g_per_cm3": 12.21, "volume_Å3_per_atom": 18.01, "magnetic_order": "none", "formation_energy_with_spin_orbit_eV_per_atom": -0.386, "band_gap_with_spin_orbit_eV": 0.0, "states_at_fermi_level_with_spin_orbit_per_eV_per_atom": 0.26, "dimensions_of_bonding": 3, "is_polar": false, "nearest_neighbours_Å": {"Mg–Au": 2.79, "Ag–Au": 2.86, "Au–In": 2.86}, "neighbours": {"Mg": "8 Au at 2.79 to 2.96 Å, 3 Ag at 3.25 Å and 3 In at 3.35 Å", "Ag": "8 Au (6 at 2.86 and 2 at 2.87 Å) and 6 Mg at 3.25 Å", "Au1": "3 In at 2.86 Å, 1 Ag at 2.87 Å, 4 Mg (3 at 2.89 and 1 at 2.96 Å) and 6 Au (3 at 3.29 and 3 at 3.31 Å)", "Au2": "4 Mg (1 at 2.79 and 3 at 2.83 Å), 1 In at 2.86 Å, 3 Ag at 2.86 Å and 6 Au (3 at 3.29 and 3 at 3.32 Å)", "In": "8 Au at 2.86 Å and 6 Mg at 3.35 Å"}, "lowest_mixture_of_other_formulas": [{"formula": "Mg2Au3", "space_group": "I4/mmm", "share_of_atoms": 0.59, "formation_energy_eV_per_atom": -0.533, "structure_is_from": "Alexandria"}, {"formula": "AuIn2", "space_group": "Fm-3m", "share_of_atoms": 0.188, "formation_energy_eV_per_atom": -0.312, "structure_is_from": "the Materials Project"}, {"formula": "Ag3Au", "space_group": "Pm-3m", "share_of_atoms": 0.167, "formation_energy_eV_per_atom": -0.059, "structure_is_from": "the Materials Project"}, {"formula": "MgAu3", "space_group": "Cmcm", "share_of_atoms": 0.056, "formation_energy_eV_per_atom": -0.408, "structure_is_from": "the Materials Project"}], "energy_above_that_mixture_meV_per_atom": 20}, "structure": {"cell": {"a": 4.663, "c": 22.957}, "sites": [["Mg", "6c", 0, 0, 0.2538], ["Ag", "3a", 0, 0, 0], ["Au", "6c", 0, 0, 0.1248], ["Au", "6c", 0, 0, 0.3755], ["In", "3b", 0, 0, 0.5]], "relaxed_in": "r²SCAN", "before_relaxation": {"source": "a calculated one from the Alexandria database", "space_group": "R-3m", "cell": {"a": 4.696, "c": 23.342}, "sites": [["Mg", "6c", 0, 0, 0.2547], ["Ag", "3a", 0, 0, 0], ["Au", "6c", 0, 0, 0.1239], ["Au", "6c", 0, 0, 0.3764], ["In", "3b", 0, 0, 0.5]]}}, "notes_on_the_results": {"notes": ["No lower state came from starting with parallel spins."]}, "run_times": {"relaxation_and_ground_state": ["The learned potential PET-MAD, first guess at the structure, which DFT may not use (8 atoms): 12 s on 4 vCPUs (AMD EPYC).", "r²SCAN single point, 5 runs (8 atoms): from 9 s (64 k-points, spin-polarised) to 22 s (784 k-points) on 4 vCPUs (AMD EPYC), summing to 71 s.", "r²SCAN relaxation (8 atoms, 256 k-points, 5 steps): 17 s on 4 vCPUs (AMD EPYC).", "r²SCAN single point with band energies (8 atoms, 338 k-points, bands at 154 k-points): 27 s on 4 vCPUs (AMD EPYC).", "r²SCAN single point with density of states (8 atoms, 196 k-points, 1,568-point k-mesh for the density of states): 23 s on 4 vCPUs (AMD EPYC).", "r²SCAN+SOC single point with density of states (8 atoms, 196 k-points, 1,568-point k-mesh for the density of states): 23 s on 16 vCPUs (AMD EPYC).", "Together these used 16 vCPU-minutes."]}}